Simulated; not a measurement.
{"formula": "SrSc2S4", "space_group": "Cmcm", "property": "band gap", "method": {"name": "HSE06, without phonons or spin–orbit coupling, but for the values that name the coupling", "program": "dft", "known_error": "In our tests on 150 semiconductors to which it gave 1 to 4 eV, HSE06 missed the measured gap by 0.3 eV on average, and was up to about 1 eV too narrow in ionic ones."}, "notes": ["HSE06's band edges were sought on its k-mesh, at points where the ground state's bands lie at or near their edges, and where its own levels pointed to a narrower gap. So a place that symmetry doesn't fix is usually taken from those bands, and is only rough.", "Coordinates of k are in the reciprocal axes of the conventional cell."], "values": {"band_gap_eV": 1.84, "gap_type": "indirect", "valence_top_at": "Γ", "conduction_bottom_at": "zone-boundary point k = (0, 1, 0)", "least_direct_gap_eV": 2.25, "least_direct_gap_at": "near k = (0, 0.83, 0.17)", "band_gap_with_spin_orbit_eV": 1.83}, "structure": {"cell": {"a": 3.808, "b": 12.4, "c": 12.893}, "sites": [["Sr", "4c", 0, 0.1107, 0.25], ["Sc", "8f", 0, 0.3651, 0.0673], ["S", "4a", 0, 0, 0], ["S", "4c", 0, 0.4343, 0.25], ["S", "8f", 0, 0.2678, 0.61]], "relaxed_in": "r²SCAN", "starting_structure": "a calculated one from the Alexandria database"}, "ground_state": {"method": "r²SCAN", "program": "dft", "energy_above_hull_meV_per_atom": 27, "band_gap_eV": 1.23, "magnetic_order": "none"}, "notes_on_the_results": {"notes": ["The gap with spin–orbit coupling is HSE06's, less the 0.01 eV that the coupling takes from the gap in r²SCAN on this structure.", "The remaining notes are on the crystal's structure and ground state.", "The crystal lies 27 meV per atom above another structure of this formula, a measured one (COD 2106989) in space group Pnma."]}, "run_times": {"this_property": ["HSE06 single point with band energies (14 atoms, 96 k-points, bands at 1 k-point): 30 s on 32 vCPUs (AMD EPYC).", "r²SCAN+SOC single point with band energies (14 atoms, 40 k-points, with a search for the band edges over many further k-points): 17 s on 16 vCPUs (AMD EPYC).", "Together these used 21 vCPU-minutes.", "Of these, the runs added for a study of the band edges with spin–orbit coupling (methods run: r²SCAN+SOC) used 4.5 vCPU-minutes.", "A calculation may also rest on runs that weren't added for it."]}}